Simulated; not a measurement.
{"formula": "CeNiGa6", "space_group": "P4/mmm", "property": "surface energy and work function", "of": {"face": "(0 0 1)", "termination": "half a plane of Ce, with Ga at 1.19 Å beneath it as cut"}, "method": {"name": "r²SCAN on a slab", "program": "dft", "known_error": "In our r²SCAN tests on four faces of Fe and Ni, work functions were 0.25 to 1.0 eV too low, and Fe's mean surface energy matched measurement; other magnets' are untested."}, "notes": ["The slab was started in the crystal's magnetic order, and no other was tried at the face.", "Its f electrons can settle in other orbitals than the crystal's, which isn't checked directly. In our tests that moved a metal's surface energy by about 0.1 J/m², and made an oxide's far too high.", "The surface stress is rough: in our test on one face of a metal, it went from 0.8 to 1.9 N/m with the mesh and the thickness.", "The moments are sizes, for each element's outermost atoms, however deep those lie. Each is within a sphere whose radius is about 0.4 of its atom's shortest bond, so a change in that bond at the face changes the value by that alone.", "The cut leaves half of one plane on each side, and a face that ends in a whole plane can have very different values.", "The cut breaks 44.2 Ce–Ga (3.24 to 3.38 Å) and 5.5 Ga–Ga (2.39 Å) bonds per nm², for the two new faces together.", "The slab is bare and stoichiometric. A learned potential (PET-OMat) chose its cut and starting positions, from which r²SCAN relaxed it. A reconstruction may have been missed, and no other thickness was tried.", "The remaining notes are on the crystal's structure and ground state.", "r²SCAN leaves the 4f electron of trivalent Ce at the Fermi level, which can make an insulator a metal. A partly filled 4f shell has several states in r²SCAN, and a calculation can end in one that is up to 0.1 eV per atom above the lowest.", "r²SCAN can give a metal moments that are too large, or that the real one lacks, and can choose the wrong order."], "caution": "Some of these results are doubtful; see the notes after them.", "values": {"surface_energy_J_per_m2": 1.14, "work_function_eV": 3.38, "tensile_surface_stress_averaged_over_directions_N_per_m": 2.6, "outer_atoms_move_out_from_slab_middle_A": {"Ce": -0.41}, "moment_within_spheres_of_topmost_atoms_μB": {"Ce": 0.97}, "their_moment_within_spheres_in_the_crystal_μB": {"Ce": 0.98}}, "structure": {"cell": {"a": 4.253, "c": 7.821}, "sites": [["Ce", "1a", 0, 0, 0], ["Ni", "1b", 0, 0, 0.5], ["Ga", "2h", 0.5, 0.5, 0.1527], ["Ga", "4i", 0, 0.5, 0.3362]], "relaxed_in": "r²SCAN", "starting_structure": "a calculated one from the Materials Project", "slab": {"atoms": 64, "thickness_A": 15.6, "surface_cell": {"a": 8.51, "b": 8.51, "gamma": 90.0}}}, "ground_state": {"method": "r²SCAN", "program": "dft", "energy_above_hull_meV_per_atom": 0, "magnetic_order": "antiferromagnetic", "kind_of_order_is_decided_in_this_method": false}, "notes_on_the_results": {"notes": ["Those differ slightly, which adds to the error of any difference between the runs, and can by itself fail a check.", "The remaining notes are on the crystal's structure and ground state.", "The magnetic order is undecided, since the states that were compared may fill their orbitals differently."]}, "run_times": {"this_property": ["The learned potential PET-OMat, first guess at the structure, which DFT may not use (16 atoms): 11 s on 4 vCPUs (AMD EPYC).", "The learned potential PET-OMat, screening and relaxations of candidate slabs, 3 runs (at most 96 atoms): from 48 s (1 face) to 7.7 min (12 faces) on 16 vCPUs, summing to 10 min.", "r²SCAN relaxation in a fixed cell, 3 runs (spin-polarised, cell with vacuum): from 40 min (64 atoms, 25 k-points, 5 steps) to 70 min (48 atoms, 25 k-points, 7 steps) on 16 vCPUs (Intel Xeon), summing to 2.8 h.", "r²SCAN single point, with its SCF unconverged (64 atoms, 35 k-points, spin-polarised, cell with vacuum): 1.8 h on 16 vCPUs (AMD EPYC).", "r²SCAN single point (64 atoms, 35 k-points, spin-polarised, cell with vacuum): 10 min on one H100 GPU.", "r²SCAN single point (64 atoms, 49 k-points, spin-polarised, cell with vacuum): 26 min on 32 vCPUs (Intel Xeon).", "r²SCAN single point, 3 runs (spin-polarised): from 4.0 min (32 atoms, 441 k-points) to 97 min (48 atoms, 49 k-points, cell with vacuum) on 16 vCPUs (Intel Xeon), summing to 1.8 h.", "r²SCAN single point (16 atoms, 805 k-points, spin-polarised): 11 s on one H100 GPU.", "Together these used 120 vCPU-hours and 11 min of an H100.", "These runs were for 3 cuts of its faces together."]}}